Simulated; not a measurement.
{"formula": "Ca4Ni", "space_group": "Pm-3m", "property": "optical response and colour of a metal", "method": {"name": "r²SCAN", "program": "dft", "known_error": "In our tests on 21 metals, its reflectance near 633 nm missed the measured one by 4 percentage points in the median, but by 19 to 28 in copper, TiN and AuAl₂, and in an earlier test by 38 in VN."}, "notes": ["The spectrum is that of independent particles, without local fields or spin–orbit coupling. The free electrons' damping isn't calculated, but taken as 0.1 eV. The transitions between bands are smeared by 0.1 eV, and their lifetimes, which would smooth peaks and dips, are left out.", "A reflectance is a flat surface's at normal incidence, and the colour is that of its mirror reflection in daylight. They and ε are means over polarisations. The film is free-standing and has that mean ε, and the sunlight is AM1.5G. The sphere is far smaller than the wavelength, and a value for a range is a mean over photon energy. The dip is the lowest clear local minimum from 390 to 750 nm, and its place is only rough.", "The lowest plasmon is taken as the first energy at which ε₁ rises through zero with an ε₂ under 2, or under 5 if that zero is sharp. The strongest peak of energy loss can lie far higher."], "values": {"unscreened_plasma_energy_of_free_electrons_eV": 3.41, "lowest_plasmon_eV": 5.16, "interband_onset_eV": null, "reflectance_percent": {"450 nm": 63, "550 nm": 67, "633 nm": 64, "650 nm": 66}, "permittivity_at_633_nm": {"ε1": -7.8, "ε2": 8.4}, "dip_in_reflectance": {"wavelength_nm": 400, "reflectance_percent": 54}, "interband_ε2": {"0.5 eV": 40, "0.75 eV": 61, "1 eV": 34, "1.25 eV": 19, "1.5 eV": 13, "2 eV": 8.3, "3 eV": 3.5, "5 eV": 1.5}, "plasmonic_quality_−ε1/ε2_at_633_nm": 0.93, "colour_CIELAB": {"L*": 85, "a*": -4, "b*": 2, "C*": 5}, "sunlight_absorbed_by_an_opaque_piece_percent": 32, "daylight_through_a_10_nm_film_percent": 44, "absorption_of_a_small_sphere_in_water_um2_per_um3": {"400 to 700 nm": 46, "700 to 1350 nm": 6.3}, "mean_interband_ε2_from_800_to_2500_nm": 34}, "structure": {"cell": {"a": 5.576}, "sites": [["Ca", "1a", 0, 0, 0], ["Ca", "3c", 0, 0.5, 0.5], ["Ni", "1b", 0.5, 0.5, 0.5]], "relaxed_in": "r²SCAN", "starting_structure": "a calculated one from the Alexandria database"}, "ground_state": {"method": "r²SCAN", "program": "dft", "energy_above_hull_meV_per_atom": 48, "magnetic_order": "none"}, "notes_on_the_results": {"notes": ["The mean ε₁ first rises through zero at 0.55 eV, but with an ε₂ of 52 that is too damped to count as a plasmon. The lowest zero that is sharp, or has little loss, is the plasmon at 5.16 eV.", "Up to 8 eV, the mean ε₂ of the transitions between bands has local peaks of 62 at 0.7 eV and 2.6 at 6.1 eV. It is already over 1 at 0.3 eV, the lowest energy that is looked at, so no onset is given. A clear window, in which it stays under 1 just above the plasmon, is looked for only where the plasmon lies under 5 eV.", "Between 0.5 and 5 eV, a small sphere of it in water absorbs with its most prominent peak at 3.69 eV, where its cross-section for each volume is 190 μm² per μm³ and ε is −2.8 + 1.8i. The sphere's plasmon needs ε₁ near −3.5 and a small ε₂."]}, "run_times": {"this_property": ["r²SCAN single point with independent-particle optics (5 atoms, 500 k-points, 102 bands, k·p interpolation between the k-points): 41 s on 4 vCPUs (AMD EPYC)."]}}